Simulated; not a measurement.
{"formula": "La2Pd3ZnSb4", "space_group": "P-4m2", "property": "electric field gradients and quadrupole couplings", "method": {"name": "r²SCAN", "program": "our DFT code", "known_error": "In our tests on 74 crystals, 83 quadrupole couplings of various elements lay typically 10% from the measured ones, and within 25% four times in five, though small ones can be far off."}, "notes": ["The gradients are for atoms at rest. Vzz is the tensor's principal value of largest size. A coupling is the size of eQVzz/h, for the isotope's tabulated quadrupole moment Q (Stone, IAEA, INDC(NDS)-0833, 2021). A site's number counts its element's sites in the structure's order.", "Spin–orbit coupling is left out, which can move the gradients at and beside Sb. In our tests it moved some heavy elements' by next to nothing, and Bi's in Bi₂Se₃ by over half."], "caution": "Some of these results are doubtful; see the notes after them.", "structure": {"cell": {"a": 4.556, "c": 11.14}, "sites": [["La", "2g", 0, 0.5, 0.2443], ["Pd", "1a", 0, 0, 0], ["Pd", "2g", 0, 0.5, 0.6323], ["Zn", "1b", 0.5, 0.5, 0], ["Sb", "1c", 0.5, 0.5, 0.5], ["Sb", "1d", 0, 0, 0.5], ["Sb", "2g", 0, 0.5, 0.8658]], "relaxed_in": "r²SCAN", "starting_structure": "a calculated one from the Alexandria database"}, "values": {"sites": {"La": {"Vzz_1e21_V_per_m2": 4.18, "asymmetry": 0.42, "isotope": "139La", "quadrupole_coupling_size_MHz": 20.8, "highest_NQR_line_MHz": 4.38}, "Pd1": {"Vzz_1e21_V_per_m2": -3.11, "asymmetry": 0.0, "isotope": "105Pd", "quadrupole_coupling_size_MHz": 49.6, "highest_NQR_line_MHz": 14.9}, "Pd2": {"Vzz_1e21_V_per_m2": -3.16, "asymmetry": 0.29, "isotope": "105Pd", "quadrupole_coupling_size_MHz": 50.4, "highest_NQR_line_MHz": 14.9}, "Zn": {"Vzz_1e21_V_per_m2": -2.25, "asymmetry": 0.0, "isotope": "67Zn", "quadrupole_coupling_size_MHz": 6.63, "highest_NQR_line_MHz": 1.99}, "Sb1": {"Vzz_1e21_V_per_m2": -22.3, "asymmetry": 0.0, "Vzz_axis": "along c", "isotope": "121Sb", "quadrupole_coupling_size_MHz": 293, "highest_NQR_line_MHz": 87.9}, "Sb2": {"Vzz_1e21_V_per_m2": -23.0, "asymmetry": 0.0, "Vzz_axis": "along c", "isotope": "121Sb", "quadrupole_coupling_size_MHz": 302, "highest_NQR_line_MHz": 90.6}, "Sb3": {"Vzz_1e21_V_per_m2": 7.29, "asymmetry": 0.88, "Vzz_axis": "at right angles to c", "isotope": "121Sb", "quadrupole_coupling_size_MHz": 95.7, "highest_NQR_line_MHz": 25.8}}}, "ground_state": {"method": "r²SCAN", "program": "our DFT code", "energy_above_hull_meV_per_atom": 69, "magnetic_order": "none"}, "notes_on_the_results": {"notes": ["By Löwdin's projections, Sb1's p orbital along the axis of Vzz holds 1.31 electrons, and the two across it 1.05 each on average; Sb2's p orbital along the axis of Vzz holds 1.32 electrons, and the two across it 1.05 each on average; Sb3's p orbital along the axis of Vzz holds 1.31 electrons, and the two across it 1.31 each on average. These counts move charge from anions to cations, so they compare only between sites with like neighbours, and to about 0.03 electron. In our tests such counts followed large changes of a gradient, but not always those of about 10%.", "The gradient at Pd1 and Pd2 is what is left of large parts that cancel. In our repeats of gradients over 0.3 × 10²¹ V/m² that passed our other checks, our DFT code's and VASP's sizes differed by over a quarter at 3 of 36 sites of Pd and 12 of 55 of Pt.", "At La, Pd1, Pd2 and Zn, a coarser mesh of k-points may change the gradient by up to a quarter, or by 0.04 × 10²¹ V/m² where it is small.", "Where the asymmetry is near 1, Vzz's sign and axis say little."]}, "run_times": {"this_property": ["Our DFT code, r²SCAN single point with electric field gradients (10 atoms, 1,620 k-points): 31 s on 16 vCPUs (AMD EPYC).", "Our DFT code, r²SCAN single point with electric field gradients (10 atoms, 784 k-points): 51 s on 4 vCPUs (AMD EPYC).", "Our DFT code, r²SCAN single point (10 atoms, 384 k-points): 42 s on 4 vCPUs (AMD EPYC).", "Together these used 14 vCPU-minutes."]}}